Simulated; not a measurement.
{"formula": "KAcSiS4", "space_group": "P2_1/m", "property": "orbital make-up of the electronic states", "method": {"name": "r²SCAN+rVV10, with Löwdin's projections of the states", "program": "our DFT code", "known_error": "In our tests on 61 crystals, our DFT code and VASP agreed within 0.05 eV on a centre and 1 point on a share nine times in ten, but another choice of orbitals often changes a share by 10 to 60% of itself, and typically moves a centre by 0.1 eV, or by 0.3 for an early metal's d and 0.7 for a metal's p."}, "notes": ["Our DFT code projects the states on free atoms' orbitals, made orthogonal by Löwdin's method, and our own script averages over energy, so counts and shares are approximate.", "A shell's centre is the mean energy of the middle 80% of its filled states, over all its element's atoms, and its marks are the means around their 10% and 90% points. Its count includes its share of the bonds, so a formally empty shell has one too.", "Energies are from the valence-band top, and states are counted down to −12 eV, or −17 for K 3p, Ac 6d, Si 3p and S 3p. A shell may have gaps between its marks, so its centre is a mean and needn't be a level. Weight in a distant band can pull a mark far out, and the centre too.", "The shares of the highest filled and the lowest empty state are means over any states that are degenerate with them. Those within 0.3 eV can differ, since a flatter band nearby can outweigh that state.", "The rest of the states lies in shells that aren't named, such as most elements' outer s, or in no orbital, as between the atoms. Most metals' empty p shells aren't projected on, so their neighbours' counts and shares take in part of that weight.", "The d shell of Ac is wide enough to take in part of the neighbours' states, so its weight in the filled states can be too high.", "The f shell of Ac is empty in the free atom, so its count is mixed in from other states, and its weight in the filled states depends much on the projection.", "The values leave out spin–orbit coupling.", "The remaining notes are on the crystal's structure and ground state.", "The gap in r²SCAN+rVV10 is typically 20 to 30% too narrow, by our tests."], "values": {"filled_shells": {"K 3p": {"electrons_per_atom": 6.0, "centre_eV": -12.76, "lower_mark_eV": -12.9, "upper_mark_eV": -12.5}, "Ac 6d": {"electrons_per_atom": 1.7, "centre_eV": null, "lower_mark_eV": null, "upper_mark_eV": -0.8}, "Ac 5f": {"electrons_per_atom": 0.5, "centre_eV": -2.83, "lower_mark_eV": -11.1, "upper_mark_eV": -0.5}, "Si 3p": {"electrons_per_atom": 2.2, "centre_eV": null, "lower_mark_eV": null, "upper_mark_eV": -3.0}, "S 3p": {"electrons_per_atom": 4.7, "centre_eV": -1.8, "lower_mark_eV": -4.4, "upper_mark_eV": -0.5}}, "shares_within_0.3_eV_of_the_valence_band_top_percent": {"S 3p": 92, "Ac 5f": 3, "Ac 6d": 2, "the rest": 3}, "shares_within_0.3_eV_of_the_conduction_band_bottom_percent": {"Ac 6d": 65, "S 3p": 10, "Si 3p": 3, "Ac 5f": 2, "the rest": 20}, "shares_of_the_highest_filled_state_percent": {"S 3p": 93, "Ac 5f": 2, "Ac 6d": 2, "the rest": 3}, "shares_of_the_lowest_empty_state_percent": {"Ac 6d": 66, "S 3p": 10, "Si 3p": 2, "the rest": 22}}, "structure": {"cell": {"a": 6.686, "b": 6.636, "c": 8.691, "beta": 107.13}, "sites": [["K", "2e", 0.2169, 0.25, 0.4315], ["Ac", "2e", 0.2669, 0.25, 0.9488], ["Si", "2e", 0.7047, 0.25, 0.8003], ["S", "2e", 0.8723, 0.25, 0.0536], ["S", "2e", 0.9028, 0.25, 0.653], ["S", "4f", 0.4993, 0.0016, 0.2411]], "relaxed_in": "r²SCAN+rVV10", "starting_structure": "a calculated one from the Alexandria database"}, "ground_state": {"method": "r²SCAN+rVV10", "program": "our DFT code", "energy_above_hull_meV_per_atom": 0, "magnetic_order": "none"}, "notes_on_the_results": {"notes": ["Part of Ac 6d lies far down, among the s bands, which pull its lower mark down to −12.2 eV, and can pull its centre too, which comes out at −3.67 eV, so neither is given as a value.", "Part of Si 3p lies far down, among the s bands, which pull its lower mark down to −12.4 eV, and can pull its centre too, which comes out at −6.39 eV, so neither is given as a value.", "The highest energy at which K 3p holds most of the states is −12.54 eV, and the next band begins 0.55 eV above that."]}, "run_times": {"this_property": ["Our DFT code, r²SCAN+rVV10 single point with density of states (14 atoms, 48 k-points, 567-point k-mesh for the density of states): 48 s on 16 vCPUs (Intel Xeon)."]}}